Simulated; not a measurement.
{"formula": "KLi2CeI6", "space_group": "R3", "property": "magnetic ground state among collinear orders", "method": {"name": "r²SCAN+U (U = 1 eV on Ce)", "program": "dft", "known_error": "On oxides and halides of Ce and uranium we have tested it on only two measured magnets, which are too few to give its error."}, "notes": ["The moments are spins alone, and a site's is that within a sphere whose radius is about 0.4 of its atom's shortest bond.", "The values with spin–orbit coupling rest on a further run, with no atom moved and the spins started along c. All the others leave it out. A small change in Ce's spin doesn't show that the coupling matters little.", "The electrons with a U may settle in several states, and this is the lowest that a search found in this cell. The moment on Ce is the spin alone, without the orbital moment, which opposes the spin and is usually larger.", "In our tests on UO₂, CeO₂ and CeF₃, the gap in r²SCAN+U was about 1 to 3 eV too narrow (against the measured gaps in Chen and Kaltsoyannis, J. Phys. Chem. C 126, 11426, 2022; Lukens et al., Chemical Science, 2023; and Itoh et al., Journal of Luminescence, 2009)."], "caution": "Some of these results are doubtful; see the notes after them.", "values": {"magnetic_order": "ferromagnetic", "kind_of_order_is_decided_in_this_method": false, "net_moment_μB_per_formula_unit": 1.0, "magnetisation_T": 0.03, "site_moments_μB": {"Ce": 1.03}, "with_spin_orbit": {"sizes_of_spin_moments_μB": {"Ce": 1.02}, "net_spin_moment_μB_per_formula_unit": 0.99}, "without_it_on_the_same_k_points": {"sizes_of_spin_moments_μB": {"Ce": 1.03}, "net_spin_moment_μB_per_formula_unit": 1.0}}, "structure": {"cell": {"a": 7.947, "c": 21.594}, "sites": [["K", "3a", 0, 0, 0], ["Li", "3a", 0, 0, 0.1997], ["Li", "3a", 0, 0, 0.7056], ["Ce", "3a", 0, 0, 0.5143], ["I", "9b", 0.0019, 0.354, 0.4461], ["I", "9b", 0.0685, 0.7311, 0.2759]], "relaxed_in": "r²SCAN+U (U = 1 eV on Ce)", "starting_structure": "a calculated one from the Alexandria database"}, "ground_state": {"method": "r²SCAN+U", "program": "dft", "energy_above_hull_meV_per_atom": 41}, "notes_on_the_results": {"notes": ["The competing phase LiI in space group P6_3mc has its ions in tetrahedra, and isn't the usual form, which is rock salt.", "The magnetic order is undecided, since the lowest states are too close to rank with confidence. One of them has opposed spins and no net moment, and the values are for another. The spins lie 7.9 Å or more apart and hardly couple, so they would be paramagnetic at all but the lowest temperatures.", "This is the lowest state found from five collinear starts. With the full k-points, and relaxed only where that promised a gain, the best other state, in which the share of Ce–Ce pairs that are opposed is 2/3 at 7.95 Å and 1/3 at 8.54 Å, lies within 0.1 meV per Ce of it."]}}